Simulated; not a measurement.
{"formula": "Sr2Ir2Si2B", "space_group": "C2/m", "property": "plasma frequency and Fermi velocity", "method": {"name": "r²SCAN", "program": "The DFT code and BoltzTraP2 26.3.1", "known_error": "In our tests on 28 metals, its plasma frequencies missed the measured ones by 13% in the median and were mostly too high, most of all in the magnets Fe and FeSn, at 1.7 and 2.6 times the measured."}, "notes": ["BoltzTraP2 interpolated the bands from 418 irreducible k-points. The sums over the Fermi surface are at 300 K, without spin–orbit coupling. The plasma frequency is Drude's, unscreened. All electrons are taken to have one mean free path λ, which isn't calculated. Correlations that make electrons heavier are left out."], "values": {"plasma_frequency_eV": 3.32, "rms_fermi_velocity_1e5_m_per_s": 5.3, "resistivity_times_mean_free_path_1e-16_ohm_m2": 25.1, "lowest_plasma_frequency_eV": 1.96, "highest_plasma_frequency_eV": 4.67, "resistivity_times_mean_free_path_along_best_axis_1e-16_ohm_m2": 13.4, "resistivity_times_mean_free_path_along_worst_axis_1e-16_ohm_m2": 61.1}, "structure": {"cell": {"a": 11.517, "b": 4.211, "c": 7.414, "beta": 127.37}, "sites": [["Sr", "4i", 0.4374, 0, 0.6846], ["Ir", "4i", 0.1958, 0, 0.0825], ["Si", "4i", 0.1896, 0, 0.7552], ["B", "2a", 0, 0, 0]], "relaxed_in": "r²SCAN", "starting_structure": "a calculated one from the Alexandria database"}, "ground_state": {"method": "r²SCAN", "program": "dft", "energy_above_hull_meV_per_atom": 0, "magnetic_order": "none"}, "notes_on_the_results": {"notes": ["The plasma frequency is 4.67 eV along b, 2.71 at 6° from the normal to the bc plane and 1.96 at 6° from c, with a root mean square of 3.32. On their own k-mesh, these sums have 0.31 states per eV and atom at the Fermi level.", "The resistivity times λ is 13.4 × 10⁻¹⁶ Ω m² along b, 35.2 at 11° from the normal to the bc plane and 61.1 at 11° from c, with a harmonic mean of 25.1."]}, "run_times": {"this_property": ["r²SCAN single point with band energies, 3 runs (7 atoms, 360 k-points): from 12 s (bands at 148 k-points) to 16 s (bands at 320 k-points) on 16 vCPUs (AMD EPYC), summing to 41 s.", "BoltzTraP2, band interpolation and Boltzmann transport, 2 runs (7 atoms, 3 bands): 3 s (148 irreducible k-points) and 3 s (418 irreducible k-points) on 4 vCPUs (AMD EPYC).", "Together these used 11 vCPU-minutes."]}}